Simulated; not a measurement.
{"formula": "AgCuAl2Te4", "space_group": "I-42m", "property": "Raman spectrum", "method": {"name": "harmonic modes at Γ, from force constants by displacements in r²SCAN+rVV10, and Born charges and Raman tensors by perturbation theory in r²SCAN, with Placzek's formula for a powder's areas at 532 nm and 300 K, off resonance", "program": "The DFT code, with our own scripts for the modes, their symmetries and their areas", "known_error": "In our tests on 40 insulators, half of 110 measured Raman lines were met within 1.4%, and nine in ten within 7%; the line of largest area was the one that is measured strongest in 8 of 10 crystals (whose spectra we took from memory), and no efficiency was set against a measured one."}, "notes": ["Strongest means of largest area. Widths aren't calculated, and a narrow line may stand taller.", "Only a few kinds of bond are examined in naming a mode's motion, so it may also stretch others.", "Copper's filled 3d levels lie too high in r²SCAN, which often makes the gap far too narrow, so the electrons' response may be several times too large.", "Stability away from Γ wasn't calculated.", "The values leave out spin–orbit coupling.", "The remaining notes are on the crystal's structure and ground state.", "r²SCAN+rVV10 puts Cu's and Ag's filled d levels too high, so such a compound's gap is typically 0.6 to 1.1 eV too narrow, and can close.", "With spin–orbit coupling a gap in r²SCAN+rVV10 is usually too narrow, so it needn't be nearer the real one than the gap without."], "caution": "Some of these results are doubtful; see the notes after them.", "structure": {"cell": {"a": 6.072, "c": 12.382}, "sites": [["Ag", "2a", 0, 0, 0], ["Cu", "2b", 0, 0, 0.5], ["Al", "4d", 0, 0.5, 0.25], ["Te", "8i", 0.2368, 0.2368, 0.3747]], "relaxed_in": "r²SCAN+rVV10", "starting_structure": "a calculated one from the Alexandria database"}, "values": {"lines_allowed_by_symmetry": 14, "strongest_line_cm-1": 146, "strongest_line_percent_of_area": 64, "strongest_line_efficiency_1e-9_per_cm_per_sr": 3700, "total_efficiency_1e-9_per_cm_per_sr": 5800, "lines": [{"frequency_cm-1": 47, "symmetry": "E", "area_percent_of_strongest": null, "kinetic_energy_and_motion": "Te 59%, Ag 30%"}, {"frequency_cm-1": 52, "symmetry": "B2", "area_percent_of_strongest": 6, "kinetic_energy_and_motion": "Ag 45%, Te 36%, Cu 20%"}, {"frequency_cm-1": 76, "symmetry": "E", "area_percent_of_strongest": 4, "kinetic_energy_and_motion": "Te 57%, Cu 28%"}, {"frequency_cm-1": 86, "symmetry": "B1", "area_percent_of_strongest": "<1", "kinetic_energy_and_motion": "Te 82%, Al 18%"}, {"frequency_cm-1": 133, "symmetry": "A1", "area_percent_of_strongest": 1, "kinetic_energy_and_motion": "Te 100%"}, {"frequency_cm-1": 133, "symmetry": "B2", "area_percent_of_strongest": "<1", "kinetic_energy_and_motion": "Ag 37%, Te 35%, Cu 28%"}, {"frequency_cm-1": 139, "symmetry": "E", "area_percent_of_strongest": 6, "kinetic_energy_and_motion": "Te 51%, Ag 43%"}, {"frequency_cm-1": 146, "symmetry": "A1", "area_percent_of_strongest": 100, "kinetic_energy_and_motion": "Te 100%"}, {"frequency_cm-1": 164, "symmetry": "E", "area_percent_of_strongest": 32, "kinetic_energy_and_motion": "Cu 57%, Te 40%; stretches Cu–Te"}, {"frequency_cm-1": 180, "symmetry": "B2", "area_percent_of_strongest": "<1", "kinetic_energy_and_motion": "Te 51%, Cu 44%; stretches Cu–Te"}, {"frequency_cm-1": 274, "symmetry": "B1", "area_percent_of_strongest": "<1", "kinetic_energy_and_motion": "Al 82%, Te 18%; stretches Al–Te"}, {"frequency_cm-1": 276, "symmetry": "E", "area_percent_of_strongest": 5, "kinetic_energy_and_motion": "Al 82%, Te 18%; stretches Al–Te"}, {"frequency_cm-1": 301, "symmetry": "E", "area_percent_of_strongest": "<1", "kinetic_energy_and_motion": "Al 94%; stretches Al–Te"}, {"frequency_cm-1": 343, "symmetry": "B2", "area_percent_of_strongest": "<1", "kinetic_energy_and_motion": "Al 91%; stretches Al–Te"}], "optical_modes_by_where_symmetry_allows_them": {"Raman": "2A1 + 2B1", "Raman and infrared": "4B2 + 6E", "neither Raman nor infrared": "A2"}, "mean_electronic_permittivity": 8.17}, "ground_state": {"method": "r²SCAN+rVV10", "program": "dft", "energy_above_hull_meV_per_atom": 22, "magnetic_order": "none"}, "notes_on_the_results": {"notes": ["Its lines under 50 cm⁻¹ aren't counted among the strongest, in the shares or in the efficiencies. They lie close to the laser's own line, and their areas go nearly as the inverse square of an unsure frequency. As calculated, and in percent of the strongest line above 50 cm⁻¹, the area is under 1 at 47 cm⁻¹.", "In the vibration at 146 cm⁻¹, with the largest move of an atom taken as 0.1 Å, the first-order changes of length include +0.08 Å for Cu–Te (2.56 Å long), −0.06 Å for Al–Te (2.65 Å long) and +0.03 Å for Ag–Te (2.74 Å long).", "With a least direct gap of only 1.03 eV in r²SCAN+rVV10, the Raman strengths are rough, and in our test a gap of 1.2 eV gave ZnO the wrong strongest line. They grow fast as a gap narrows, so any error in the gap shows in them, and a laser of 2.33 eV that is near the real gap, or above it, gives other strengths, by resonance.", "Polar modes are given at their transverse frequencies, with only the Raman area that is scattered within about 15 cm⁻¹ of those. Their longitudinal and oblique waves scatter at other frequencies, up to 356 cm⁻¹, and are left out of the lines, the total and the shares."]}, "run_times": {"this_property": ["r²SCAN+rVV10 finite-difference Γ-point phonons with their ground state (8 atoms, 5×5×5 k-mesh): 49 s on 16 vCPUs (AMD EPYC).", "r²SCAN DFPT permittivity and Born charges with their ground state (8 atoms, 5×5×5 k-mesh, 9×9×9 k-mesh for the density and further k-points of its own for the field's response): 2.3 min on 16 vCPUs (AMD EPYC).", "r²SCAN DFPT Raman tensors and χ⁽²⁾ with their ground state (8 atoms, 4×4×4 k-mesh, 9×9×9 k-mesh for the density and further k-points of its own for the field's response): 6.0 min on 16 vCPUs (AMD EPYC).", "Together these used 2.4 vCPU-hours."]}}